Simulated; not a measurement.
{"formula": "Y6MgNi2", "space_group": "Immm", "property": "orbital make-up of the electronic states", "method": {"name": "r²SCAN, with Löwdin's projections of the states", "program": "our DFT code", "known_error": "In our tests on 61 crystals, our DFT code and VASP agreed within 0.05 eV on a centre and 1 point on a share nine times in ten, but another choice of orbitals often changes a share by 10 to 60% of itself, and typically moves a centre by 0.1 eV, or by 0.3 for an early metal's d and 0.7 for a metal's p."}, "notes": ["Our DFT code projects the states on free atoms' orbitals, made orthogonal by Löwdin's method, and our own script averages over energy, so counts and shares are approximate.", "A shell's centre is the mean energy of the middle 80% of its filled states, over all its element's atoms, and its marks are the means around their 10% and 90% points. Its count includes its share of the bonds, so a formally empty shell has one too.", "Energies are from the Fermi level, and states are counted down to −12 eV, or −17 for Y 4d. A shell may have gaps between its marks, so its centre is a mean and needn't be a level. Weight in a distant band can pull a mark far out, and the centre too.", "Densities of states are of both spins, and are converged to about 5%, except beside narrow peaks and in dips. Those at the Fermi level are averaged over about 0.1 eV, so beside a steep edge they take in its tail.", "The rest of the states lies in shells that aren't named, such as most elements' outer s, or in no orbital, as between the atoms. Most metals' empty p shells aren't projected on, so their neighbours' counts and shares take in part of that weight.", "The d shell of Y is wide enough to take in part of the neighbours' states, so its weight in the filled states and at the Fermi level can be too high."], "structure": {"cell": {"a": 9.448, "b": 9.772, "c": 10.106}, "sites": [["Y", "8l", 0, 0.2021, 0.2334], ["Y", "8m", 0.309, 0, 0.3225], ["Y", "8n", 0.2885, 0.1824, 0], ["Mg", "2a", 0, 0, 0], ["Mg", "2c", 0.5, 0.5, 0], ["Ni", "4g", 0, 0.3454, 0], ["Ni", "4j", 0.5, 0, 0.1168]], "relaxed_in": "r²SCAN", "starting_structure": "a calculated one from the Alexandria database"}, "values": {"filled_shells": {"Y 4d": {"electrons_per_atom": 2.2, "centre_eV": -1.3, "lower_mark_eV": -2.9, "upper_mark_eV": -0.2}, "Ni 3d": {"electrons_per_atom": 8.9, "centre_eV": -2.02, "lower_mark_eV": -2.7, "upper_mark_eV": -1.3}}, "states_at_the_fermi_level_per_eV_per_atom": 1.07, "mean_states_per_eV_per_atom_in_ranges_from_the_fermi_level": {"−1.5 to 0 eV": 0.91, "−0.3 to 0 eV": 1.15, "0 to 0.3 eV": 0.95, "0 to 1.5 eV": 1.15}, "shares_at_the_fermi_level_percent": {"Y 4d": 70, "Ni 3d": 8, "the rest": 22}, "states_at_the_fermi_level_per_eV_per_atom_of_its_element": {"Y 4d": 1.13, "Ni 3d": 0.37}}, "ground_state": {"method": "r²SCAN", "program": "our DFT code", "energy_above_hull_meV_per_atom": 15, "magnetic_order": "none"}, "notes_on_the_results": {"notes": ["Within 1.5 eV of the Fermi level the density of states, per eV and atom and averaged over about 0.1 eV, is highest (1.63) at +1.05 eV. Within 1.5 eV of the Fermi level it is lowest (0.55) at −1.15 eV."]}, "run_times": {"this_property": ["Our DFT code, r²SCAN single point with density of states (18 atoms, 6×6×6 k-mesh, 10×10×10 k-mesh for the density of states): 98 s on 16 vCPUs (AMD EPYC)."]}}